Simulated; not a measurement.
{"formula": "NiAl", "space_group": "P2_13", "property": "orbital make-up of the electronic states", "method": {"name": "r²SCAN, with Löwdin's projections of the states", "program": "our DFT code", "known_error": "In our tests on 61 crystals, our DFT code and VASP agreed within 0.05 eV on a centre and 1 point on a share nine times in ten, but another choice of orbitals often changes a share by 10 to 60% of itself, and typically moves a centre by 0.1 eV, or by 0.3 for an early metal's d and 0.7 for a metal's p."}, "notes": ["Our DFT code projects the states on free atoms' orbitals, made orthogonal by Löwdin's method, and our own script averages over energy, so counts and shares are approximate.", "A shell's centre is the mean energy of the middle 80% of its filled states, over all its element's atoms, and its marks are the means around their 10% and 90% points. Its count includes its share of the bonds, so a formally empty shell has one too.", "Energies are from the Fermi level, and states are counted down to −12 eV, or −17 for Al 3p. A shell may have gaps between its marks, so its centre is a mean and needn't be a level. Weight in a distant band can pull a mark far out, and the centre too.", "Densities of states are of both spins, and are converged to about 5%, except beside narrow peaks and in dips. Those at the Fermi level are averaged over about 0.1 eV, so beside a steep edge they take in its tail.", "The rest of the states lies in shells that aren't named, such as most elements' outer s, or in no orbital, as between the atoms. Most metals' empty p shells aren't projected on, so their neighbours' counts and shares take in part of that weight."], "structure": {"cell": {"a": 4.578}, "sites": [["Ni", "4a", 0.1041, 0.1041, 0.1041], ["Al", "4a", 0.4054, 0.4054, 0.4054]], "relaxed_in": "r²SCAN", "starting_structure": "a calculated one from the Alexandria database"}, "values": {"filled_shells": {"Ni 3d": {"electrons_per_atom": 8.9, "centre_eV": -2.08, "lower_mark_eV": -3.6, "upper_mark_eV": -0.9}, "Al 3p": {"electrons_per_atom": 2.4, "centre_eV": -4.04, "lower_mark_eV": -8.0, "upper_mark_eV": -0.9}}, "states_at_the_fermi_level_per_eV_per_atom": 0.27, "mean_states_per_eV_per_atom_in_ranges_from_the_fermi_level": {"−1.5 to 0 eV": 1.0, "−0.3 to 0 eV": 0.55, "0 to 0.3 eV": 0.14, "0 to 1.5 eV": 0.22}, "shares_at_the_fermi_level_percent": {"Ni 3d": 55, "Al 3p": 33, "the rest": 12}, "states_at_the_fermi_level_per_eV_per_atom_of_its_element": {"Ni 3d": 0.3, "Al 3p": 0.18}}, "ground_state": {"method": "r²SCAN", "program": "our DFT code", "energy_above_hull_meV_per_atom": 34, "magnetic_order": "none"}, "notes_on_the_results": {"notes": ["Within 1.5 eV of the Fermi level the density of states, per eV and atom and averaged over about 0.1 eV, is highest (2.39) at −1.45 eV. It stays above half of that from −2.98 to −1.12 eV, which reaches beyond those 1.5 eV. Within 1.5 eV of the Fermi level it is lowest (0.11) at +0.30 eV.", "The remaining notes are on the crystal's structure and ground state.", "The crystal lies 34 meV per atom above another structure of this formula, a measured one (COD 9008802) in space group Pm-3m."]}, "run_times": {"this_property": ["Our DFT code, r²SCAN single point with density of states (8 atoms, 8×8×8 k-mesh, 14×14×14 k-mesh for the density of states): 39 s on 4 vCPUs (AMD EPYC)."]}}